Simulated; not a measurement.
{"formula": "BiCuIO6", "space_group": "C2/c", "property": "effective masses", "method": {"name": "r²SCAN without spin–orbit coupling or phonons, as the bare bands' conductivity masses, averaged over each edge's carriers at 300 K", "program": "The DFT code and BoltzTraP2 26.3.1"}, "notes": ["A carrier's mass is the harmonic mean over directions.", "The distance to the next band is the least at one k-point, among the states within 0.1 eV of the edge.", "Spin–orbit coupling on its heavy atoms can change the masses markedly.", "The moments are held in their order, which a real crystal may have lost at 300 K. Another order, even of nearly the same energy, can halve or double a heavy mass.", "Coordinates of k are in the reciprocal axes of the conventional cell.", "The remaining notes are on the crystal's structure and ground state.", "r²SCAN can choose the wrong magnetic order, or give one to a crystal that really has none."], "caution": "Some of these results are doubtful; see the notes after them.", "values": {"electron_mass_mₑ": 7.1, "electron_masses_by_direction_mₑ": {"along b": 5.3, "normal to the bc plane": 5.9, "along c": 15}, "electron_density_of_states_mass_mₑ": 9.3, "effective_density_of_conduction_states_at_300_K_per_cm3": 7.1e+20, "conduction_bottom_at": "zone-boundary point k = (0.5, 0.5, 0)", "distance_to_the_next_conduction_band_of_its_spin_eV": 0.61, "hole_mass_mₑ": 16, "hole_masses_by_direction_mₑ": {"at 11° from a": 9.5, "along b": 18, "at 11° from the normal to the ab plane": 35}, "hole_density_of_states_mass_mₑ": 10, "effective_density_of_valence_states_at_300_K_per_cm3": 8.5e+20, "valence_top_at": "Γ", "distance_to_the_next_valence_band_of_its_spin_eV": 0.35}, "structure": {"cell": {"a": 5.383, "b": 8.832, "c": 9.851, "beta": 91.82}, "sites": [["Bi", "4a", 0, 0, 0], ["Cu", "4e", 0, 0.326, 0.25], ["I", "4e", 0, 0.6613, 0.25], ["O", "8f", 0.1279, 0.4988, 0.3589], ["O", "8f", 0.1482, 0.1984, 0.8671], ["O", "8f", 0.2006, 0.1692, 0.3494]], "relaxed_in": "r²SCAN", "starting_structure": "a calculated one from the Alexandria database"}, "ground_state": {"method": "r²SCAN", "program": "dft", "energy_above_hull_meV_per_atom": 6, "magnetic_order": "antiferromagnetic", "kind_of_order_is_decided_in_this_method": false}, "notes_on_the_results": {"notes": ["HSE06 puts the valence top near k = (0.5, 0, −0.5), so the holes' masses may differ from these.", "The gap of these bands, 0.99 eV, is well under HSE06's, 2.95, but HSE06 can overstate the gaps of such compounds, so either may be the nearer.", "The remaining notes are on the crystal's structure and ground state.", "The crystal's relaxation began in space group P-31c with 18 atoms in the primitive cell, and didn't keep that symmetry.", "Against the structure on which the magnetic orders were first compared, the lowest one's relaxation strains the crystal by up to 3.5% and shifts atoms by up to 0.15 Å.", "Without a U, the gap in r²SCAN of a compound with moments on an open d shell can be several times too narrow."], "on_the_method": {"known_error": "We have no test on magnets or on bands as narrow as its electrons' and holes', whose masses depend strongly on the functional, and whose real carriers often hop as small polarons."}}, "run_times": {"this_property": ["r²SCAN single point with band energies, 4 runs (18 atoms, 180 k-points, spin-polarised): from 19 s (bands at 78 k-points) to 2.7 min (bands at 320 k-points) on 16 vCPUs, summing to 6.2 min.", "BoltzTraP2, band interpolation and Boltzmann transport (18 atoms, 6 bands, 299 irreducible k-points): 3 s on 4 vCPUs (AMD EPYC).", "Together these used 99 vCPU-minutes."]}}